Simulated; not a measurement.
{"formula": "RbDyS2", "space_group": "R-3m", "property": "point defect", "of": {"defect": "Dy vacancy"}, "method": {"name": "HSE06 supercell at one k-point, with the atoms held where r²SCAN+rVV10 left them after a search in PBEsol, and corrected for its size", "program": "VASP 6.6.1, with our DFT code for the band gap and the permittivities, and pydefect 0.10.1 for the correction", "known_error": "This sort of defect wasn't checked systematically, but donors' levels deeper than 0.1 eV were 0.3 eV from measured ones on average, and anion vacancies' 0.5 eV; it binds localised holes less deeply than our study in r²SCAN, by up to 2 eV in the widest gaps."}, "notes": ["Charges from +3 to −3 were calculated, in a supercell of 48 atoms whose images lie 11.3 Å apart. There, at one mean-value k-point, away from Γ, VASP relaxed 45 defect structures with PBEsol, and then, with r²SCAN+rVV10, the best at each charge that the defect held. A relaxation stops, often at its first step in the second functional, once it is predicted to gain under 4 meV more in the first or 8 meV in the second, and that gain is counted. One that runs out of steps may have up to 50 meV left. The size correction (after Kumagai and Oba) uses a static permittivity of 7.3 to 13.0 by axis.", "The remaining notes are on the crystal's structure and ground state.", "Dy is calculated as trivalent, with its 4f electrons held in the core, so their moment and levels are left out. Its PAW file is pslibrary's, regenerated with an added f projector that was set by agreement with VASP.", "The gap in r²SCAN+rVV10 is usually too narrow, but the 4f levels that are left out, above all Pr's and Tb's, can really lie inside a wide gap, and make the real one narrower still."], "caution": "Some of these results are doubtful; see the notes after them.", "structure": {"cell": {"a": 4.036, "c": 22.828}, "sites": [["Rb", "3a", 0, 0, 0], ["Dy", "3b", 0, 0, 0.5], ["S", "6c", 0, 0, 0.2312]], "relaxed_in": "r²SCAN+rVV10", "starting_structure": "a measured one from the Crystallography Open Database"}, "values": {"stable_charges": null, "transition_levels": null}, "ground_state": {"method": "r²SCAN+rVV10", "program": "our DFT code", "energy_above_hull_meV_per_atom": 0, "magnetic_order_without_4f_moments": "none"}, "notes_on_the_results": {"notes": ["VASP then ran HSE06 on eight of the defect's structures and on the perfect cell, with the atoms held. Those are the states that were stable in r²SCAN or might become so, and the hybrid hasn't tested any other charge. The valence-band top is the perfect cell's highest level, moved by r²SCAN's step from its k-point to the true top, and the gap of 3.2 eV is HSE06's by our DFT code. The 4f electrons of Dy are held in the core, so any band edge, level or trapping that they would bring is left out.", "Its levels in HSE06 aren't settled, since not every run finished soundly.", "Counting from the valence-band top, the study from r²SCAN+rVV10's energies, in the same gap, has (+3/+1) at 0.39 eV; (+1/−2) unsettled at 1.14 eV; (−2/−3) at 1.60 eV. That study's energy at a charge of −2 isn't plain r²SCAN's, whose self-interaction tends to spread a carrier. The trapped hole's energy is taken from its orbital, as calculated in the same structure without that carrier.", "These further numbers aren't settled. By HSE06's own states, at +3, +2, +1, 0, −1, −2 and −3, (+3/+1) lies 0.44 eV above the valence-band top, the metastable (−2/−3) lies 1.17 eV above the valence-band top, (+1/−1) lies 1.26 eV above the valence-band top and (−1/−3) lies 1.49 eV above the valence-band top."]}, "run_times": {"this_property": ["Our DFT code, r²SCAN single point, 2 runs (4 atoms): 5 s (100 k-points) and 6 s (432 k-points) on 4 vCPUs (AMD EPYC).", "Our DFT code, r²SCAN single point with band energies, 3 runs (4 atoms): from 5 s (100 k-points, bands at 8 k-points) to 6 s (196 k-points, bands at 4 k-points) on 4 vCPUs (AMD EPYC), summing to 17 s.", "Our DFT code, HSE06 single point (4 atoms, 100 k-points): 11 s on 16 vCPUs (AMD EPYC).", "Our DFT code, r²SCAN DFPT Γ-point phonons, permittivity and Born charges with their ground state (4 atoms, 100 k-points, 240-point k-mesh for the field's response in a reduced basis, 1,400-point k-mesh for the sum of the electric susceptibility): 2.7 min on 4 vCPUs (AMD EPYC).", "pydefect, finite-size charge corrections, 59 runs: 2 to 4 s each on 4 vCPUs, summing to 2.1 min.", "Its runs, timed or not, include those on the perfect crystal, and the semilocal search for the defect's structures."]}}